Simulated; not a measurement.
{"formula": "MnTi5N6", "space_group": "C2/m", "property": "Bader charges", "method": {"name": "r²SCAN, with Bader's analysis of the density", "program": "our DFT code", "known_error": "In our tests on over 100 crystals, our DFT code's and VASP's mean charges of an element differed by 0.01 e in the median, and by about 0.3 e at most, in perchlorates, where our DFT code's match a calculation with all the electrons."}, "notes": ["A Bader charge is not an oxidation state: in a salt it's usually smaller, and in an alloy it also counts how the atoms share the space.", "Our own script averages the atoms' charges, and gives any maximum of the density on a bond between two like atoms of a non-metal or metalloid to those atoms.", "Electrons between the atoms, as in an electride, count as an atom's unless the density has a maximum there.", "The remaining notes are on the crystal's structure and ground state.", "r²SCAN can give a metal moments that are too large, or that the real one lacks, and can choose the wrong order."], "structure": {"cell": {"a": 5.204, "b": 9.005, "c": 5.204, "beta": 109.53}, "sites": [["Mn", "2a", 0, 0, 0], ["Ti", "2d", 0, 0.5, 0.5], ["Ti", "4g", 0, 0.3344, 0], ["Ti", "4h", 0, 0.162, 0.5], ["N", "4i", 0.2547, 0, 0.7485], ["N", "8j", 0.2449, 0.3302, 0.7439]], "relaxed_in": "r²SCAN", "starting_structure": "a calculated one from the Alexandria database"}, "values": {"mean_charges_e": {"Mn": 1.35, "Ti": 1.88, "N": -1.79}, "mean_basin_volumes_Å3": {"Mn": 8.4, "Ti": 7.6, "N": 11.4}}, "ground_state": {"method": "r²SCAN", "program": "our DFT code", "energy_above_hull_meV_per_atom": 23, "magnetic_order": "antiferromagnetic"}, "run_times": {"this_property": ["Our DFT code, r²SCAN single point with Bader charges (48 atoms, 240 k-points, spin-polarised): 85 s on 16 vCPUs (AMD EPYC)."]}}